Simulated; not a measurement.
{"step": "CH3NCH2* → CH2NCH2* + H*", "face": "Cu(111)", "about": "Part of a network of reactions for the thermal atomic layer deposition of Cu on itself. The slab was cut from the crystal at rev-vdW-DF2's lattice (a = 3.608 Å), and is 6.2 Å thick, with its lowest 50% of atoms held. In rev-vdW-DF2's tests of this slab with Cl, CO and an adatom, a finer k-mesh than the energies' moved an energy of adsorption by up to 0.02 eV (1.4%), a wider cell (where the site was the same) by 0.03 eV (2.2%), and more held layers by 0.04 eV (3.0%), where the percentages are of those energies' mean size.", "method": "Plane-wave PAW DFT in our DFT code. rev-vdW-DF2 made the structures and vibrations, from starts that learned potentials proposed, and r²SCAN+rVV10, optB88-vdW and RPBE are single points on those structures. optB88-vdW is close kin to rev-vdW-DF2, so their agreement shows little, and RPBE has no dispersion, so it binds large fragments too weakly. A star marks what is adsorbed. Each fragment is alone in its cell on a clean face, where a film that grows is crowded and rough. Energies are electronic, with no zero-point energy unless they say so. The slab is Cu64, with its lowest 32 atoms held, in a cell of 0.90 nm² by 22.5 Å, with a dipole correction. Its k-mesh is 2×2 shifted for structures and 4×4 shifted for energies, which are extrapolated from a Gaussian smearing of 0.2 eV. Each energy had a search for lower electronic states. rev-vdW-DF2's also tested for a magnet, and the other methods have spin only where it found one. Wavenumbers are with the slab held still, so by the reduced mass the stretch of a bond to one of its atoms is too low, by up to about half where that atom is much the lighter. Reactants and products are each at their lowest found, and apart, from runs that aren't among those timed here. Free molecules and solids were relaxed in rev-vdW-DF2 too, in cells and meshes of their own, and each method has one cutoff for them and the slab. Atoms count as bonded within 1.22 times the sum of their covalent radii plus 0.1 Å, and hollows of different stacking aren't told apart.", "search": "The learned potential PET-MAD began 18 scans and 40 guesses with the bonds half made, and refined the lowest, which it also tried at 24 other places. Another learned potential climbed from 32 copies of the lowest tops. DFT tried 4 of the lowest paths, and a lower one may exist. Moves between sites and conformers are taken to be faster than the step. One calculator jumped between all these structures, which is the likely cause of any warning on its trajectory's energy.", "known_errors": ["Against 15 barriers of small molecules on Ru, Rh, Ir and NiAl, derived from measurements (three are those of functionals that match molecular beams, one of them RPBE), the mean absolute error was 0.41 eV (46% of the mean size) in rev-vdW-DF2, 0.50 (55%) in r²SCAN+rVV10, 0.35 (39%) in optB88-vdW and 0.16 (18%) in RPBE. On average rev-vdW-DF2 put the 7 from the gas 0.56 eV (77%) too low, the 5 splittings on the surface 0.29 eV (31%) too low and the 3 recombinations 0.28 eV (22%) too high. In rev-vdW-DF2, 29 differences between them of over 0.2 eV (0.87 on average) were 58% off, and 86% had the right sign. So rev-vdW-DF2 missed our pass mark (0.2 eV and 25%, with differences under 50% off and 85% right in sign). RPBE met it. Trends between faces are barely tested. No measured case had a halogen, a precursor or a large ligand, or was on Mo or a silicide.", "A random 162 steps were searched again on PET-MAD alone, about three times as hard and from another seed. In rev-vdW-DF2 its top was over 0.1 eV lower (about 14% of a typical barrier) in 24, and that much higher in 11. Only 10 of the lower ones were converged saddles that lead to the products, and those were at most 0.5 eV lower.", "As a test of the program alone, VASP made r²SCAN+rVV10 single points on the same structures for 1099 steps of smaller fragments without spin. Its barriers differed from our DFT code's by a mean 0.004 eV (0.6% of their mean size), and by at most 0.03."], "outcome": "The top is a saddle that was converged on DFT's forces, with a negative curvature along its mode. DFT relaxations from its two sides gave the structures before and after it. Those could stop at 0.05 eV/Å, so either may be a shelf and no true minimum.", "top_above_the_reactants_eV": {"rev-vdW-DF2": 1.13, "r²SCAN+rVV10": 0.99, "optB88-vdW": 1.25, "RPBE": 1.48, "range": "0.49 eV, 40% of their mean size (0.26 eV without RPBE)"}, "top_above_the_free_molecule_eV": {"rev-vdW-DF2": 0.35, "r²SCAN+rVV10": 0.0, "optB88-vdW": 0.42, "RPBE": 1.45, "range": "1.45 eV, 261% of their mean size (0.42 eV without RPBE)", "signs": "too near zero to tell"}, "reaction_energy_eV": {"rev-vdW-DF2": 0.58, "r²SCAN+rVV10": 0.35, "optB88-vdW": 0.68, "RPBE": 0.92, "range": "0.57 eV, 90% of their mean size (0.33 eV without RPBE)", "signs": "agree"}, "rates": {"about": "By transition-state theory, at kT/h over the highest in free energy of the top and the two sides, with no tunnelling, diffusion or count of equivalent paths. Where two fragments meet, a constant is per site, and is to be multiplied by both coverages. The adsorbate's atoms vibrate harmonically on a rigid slab, with imaginary modes and those under 50 cm⁻¹ raised to that, which understates the entropy of what is loosely bound.", "°C": [200, 300, 400], "forward": {"rev-vdW-DF2_zero_point_change_to_the_top_eV": -0.2, "rev-vdW-DF2_prefactor_over_the_top_at_300_°C_per_s": "4.7e+11", "log10_rate_constant_per_s": {"rev-vdW-DF2": [1.7, 3.5, 4.7], "r²SCAN+rVV10": [3.2, 4.7, 5.8], "optB88-vdW": [0.4, 2.4, 3.8], "RPBE": [-2.1, 0.4, 2.1], "range": [5.3, 4.3, 3.7], "range_without_RPBE": [2.8, 2.3, 2.0]}}, "backward": {"rev-vdW-DF2_zero_point_change_to_the_top_eV": -0.03, "rev-vdW-DF2_prefactor_over_the_top_at_300_°C_per_s": "7.6e+12", "log10_rate_constant_per_s": {"rev-vdW-DF2": [7.2, 8.2, 9.0], "r²SCAN+rVV10": [6.4, 7.6, 8.4], "optB88-vdW": [7.0, 8.1, 8.8], "RPBE": [7.2, 8.2, 8.9], "range": [0.8, 0.6, 0.6], "range_without_RPBE": [0.8, 0.6, 0.6]}}, "from_the_gas": {"about": "Of an ideal gas that is trapped at every collision, and then either leaves or takes this step, on 15 sites a nm².", "collisions_per_site_and_s_at_10_Pa": [12000.0, 11000.0, 10000.0], "log10_chance_per_collision": {"rev-vdW-DF2": [-7.2, -6.7, -6.3], "r²SCAN+rVV10": [-3.5, -3.6, -3.7], "optB88-vdW": [-8.0, -7.3, -6.8], "RPBE": [-18.9, -16.4, -14.5], "range": [15.4, 12.8, 10.8], "range_without_RPBE": [4.5, 3.7, 3.1]}}}, "in_rev-vdW-DF2": {"apart": {"CH3NCH2*": "N to 1 Cu", "CH2NCH2*": "C to 1 Cu (×2); N to 1 Cu", "H*": "H to 3 Cu"}, "along_the_path": {"before": {"eV_against_the_top_on_the_structures_mesh": -1.12, "parting_C5–H8_Å": 1.1, "bonded": "N to 1 Cu"}, "top": {"eV_against_the_top_on_the_structures_mesh": 0.0, "parting_C5–H8_Å": 1.65, "bonded": "C to 1 Cu (×2); N to 1 Cu; H to 1 Cu"}, "after": {"eV_against_the_top_on_the_structures_mesh": -0.49, "parting_C5–H8_Å": 2.72, "bonded": "C to 1 Cu (×2); N to 1 Cu; H to 3 Cu"}}, "at_the_top": {"bonds_to_the_slab_Å": {"C1–Cu(s)": [2.11], "N4–Cu(s)": [2.05], "C5–Cu(s)": [2.32], "H8–Cu(s)": [1.64]}, "own_bonds_Å": {"C1–H2": 1.1, "C1–H3": 1.1, "C1–N4": 1.37, "N4–C5": 1.37, "C5–H6": 1.09, "C5–H7": 1.1}, "bader_charge_e": -0.43, "bader_charges_e": {"C1": 0.28, "H2": 0.03, "H3": 0.03, "N4": -1.09, "C5": 0.35, "H6": 0.06, "H7": 0.04, "H8": -0.12}, "work_function_eV": {"clean": 5.02, "with_it": 4.35}, "d_band_centre_of_the_bonded_atoms_when_clean_eV": -2.44, "largest_move_of_a_slab_atom_Å": 0.18, "wavenumbers_cm-1": "992i 102 131 169 234 270 389 502 537 653 791 843 997 1032 1074 1207 1295 1414 1425 1451 2942 2965 3025 3066", "structure_Å": "C1 0.00 0.00 2.05; H2 -0.70 -0.56 2.69; H3 1.05 -0.29 2.16; N4 -0.22 1.35 1.90; C5 -1.45 1.81 2.26; H6 -1.57 2.90 2.30; H7 -1.98 1.27 3.06; H8 -2.61 1.17 1.27; Cu(s) -0.54 -0.36 0.04; Cu(s) 0.64 2.02 0.17; Cu(s) -1.97 2.02 0.01"}}, "notes": ["No barrier was sought between the gas and its adsorbed state."], "run_times": ["a search for a fragment's poses with the learned potential PET-MAD (72 atoms): 488 s on 16 vCPUs (AMD EPYC).", "a search for a step's saddles with the learned potential PET-MAD (72 atoms): 793 s on 16 vCPUs (AMD EPYC).", "rev-vdW-DF2 search for a saddle and its ends in our DFT code, with the learned potential PET-MAD choosing the steps, 2 runs (72 atoms): 388 to 734 s each on 16 vCPUs (AMD EPYC).", "rev-vdW-DF2 relaxation of a slab in our DFT code (64 atoms): 33 s on 16 vCPUs (AMD EPYC).", "rev-vdW-DF2 single point on a slab in our DFT code, with a search for lower electronic states, 3 runs (64 to 72 atoms): 61 to 550 s each on 16 vCPUs (AMD EPYC, Intel Xeon).", "r²SCAN+rVV10 single point on a slab in our DFT code, with a search for lower electronic states, 2 runs (64 to 72 atoms): 156 to 401 s each on 16 vCPUs (AMD EPYC, Intel Xeon).", "optB88-vdW single point on a slab in our DFT code, with a search for lower electronic states, 2 runs (64 to 72 atoms): 51 to 163 s each on 16 vCPUs (AMD EPYC, Intel Xeon).", "RPBE single point on a slab in our DFT code, with a search for lower electronic states, 2 runs (64 to 72 atoms): 42 to 133 s each on 16 vCPUs (AMD EPYC, Intel Xeon).", "searches for saddles and their ends with a learned potential, and not DFT (72 atoms): 13 s on one shared H100.", "rev-vdW-DF2 force constants of an adsorbate by finite differences in our DFT code, 2 runs (72 atoms): 675 to 1,011 s each on 16 vCPUs (AMD EPYC, Intel Xeon)."]}